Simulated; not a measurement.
{"formula": "YCoC", "space_group": "P4_2/mmc", "property": "surface energy and work function", "of": {"face": "(0 0 1)", "termination": "half a plane of CoC, with Y at 1.74 Å beneath it as cut"}, "method": {"name": "r²SCAN on a slab", "program": "dft", "known_error": "In our r²SCAN tests on four faces of Fe and Ni, work functions were 0.25 to 1.0 eV too low, and Fe's mean surface energy matched measurement; other magnets' are untested."}, "notes": ["The slab was started in the crystal's magnetic order, and no other was tried at the face.", "The surface stress is rough: in our test on one face of a metal, it went from 0.8 to 1.9 N/m with the mesh and the thickness.", "The moments are sizes, for each element's outermost atoms, however deep those lie. Each is within a sphere whose radius is about 0.4 of its atom's shortest bond, so a change in that bond at the face changes the value by that alone.", "The cut leaves half of one plane on each side, and a face that ends in a whole plane can have very different values.", "The cut breaks 30.3 Y–Co (3.10 Å), 15.2 Y–C (2.51 Å) and 7.6 Y–Y (3.47 Å) bonds per nm², for the two new faces together.", "The slab is bare and stoichiometric. A learned potential (PET-OMat) chose its cut and starting positions, from which r²SCAN relaxed it. A reconstruction may have been missed, and no other thickness was tried.", "The remaining notes are on the crystal's structure and ground state.", "r²SCAN can give a metal moments that are too large, or that the real one lacks, and can choose the wrong order."], "values": {"surface_energy_J_per_m2": 1.92, "work_function_eV": 4.66, "tensile_surface_stress_averaged_over_directions_N_per_m": 0.3, "outer_atoms_move_out_from_slab_middle_A": {"Co": -0.21, "C": -0.17}, "moment_within_spheres_of_topmost_atoms_μB": {"Co": 1.59}, "their_moment_within_spheres_in_the_crystal_μB": {"Co": 1.34}}, "structure": {"cell": {"a": 3.632, "c": 6.946}, "sites": [["Y", "2e", 0, 0, 0.25], ["Co", "2b", 0.5, 0.5, 0], ["C", "2c", 0, 0.5, 0]], "relaxed_in": "r²SCAN", "starting_structure": "a calculated one from the Materials Project", "slab": {"atoms": 48, "thickness_A": 13.9, "surface_cell": {"a": 7.26, "b": 7.26, "gamma": 90.0}}}, "ground_state": {"method": "r²SCAN", "program": "dft", "energy_above_hull_meV_per_atom": 0, "magnetic_order": "antiferromagnetic"}, "notes_on_the_results": {"notes": ["Another cut of this face gives 2.24 J/m², as the mean of its two sides.", "Another cut of this face gives 2.16 J/m²."]}, "run_times": {"this_property": ["The learned potential PET-OMat, first guess at the structure, which DFT may not use (24 atoms): 10 s on 4 vCPUs (Intel Xeon).", "The learned potential PET-OMat, screening and relaxations of candidate slabs, 4 runs: from 74 s (at most 96 atoms, 1 face) to 6.0 min (at most 96 atoms, 7 faces) on 16 vCPUs (AMD EPYC), summing to 12 min.", "r²SCAN relaxation in a fixed cell, 6 runs (spin-polarised, cell with vacuum): from 86 s (48 atoms, 25 k-points, 5 steps) to 10 min (96 atoms, 15 k-points, 9 steps) on 16 vCPUs (AMD EPYC), summing to 25 min.", "r²SCAN single point, 10 runs (spin-polarised): from 2.1 min (24 atoms, 640 k-points) to 11 min (96 atoms, 35 k-points, cell with vacuum) on 16 vCPUs (AMD EPYC), summing to 48 min.", "Together these used 23 vCPU-hours.", "These runs were for 6 cuts of its faces together."]}}